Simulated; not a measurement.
{"formula": "HgNpSnCl6", "space_group": "P312", "property": "magnetic ground state among collinear orders", "method": {"name": "r²SCAN+rVV10", "program": "dft", "known_error": "On compounds of Ce, Yb and the actinides in our tests, it told rightly whether a magnet has a net moment or is an antiferromagnet in 29 of 41, and gave moments to 30 of 43 that have no magnetic order."}, "notes": ["The moments are spins alone, and a site's is that within a sphere whose radius is about 0.4 of its atom's shortest bond.", "The values with spin–orbit coupling rest on a further run, with no atom moved and the spins started along c. All the others leave it out. A small change in an actinide's spin doesn't show that the coupling matters little.", "A partly filled 5f shell has several states in r²SCAN, and a calculation can end in one that is up to 0.1 eV per atom above the lowest, with another gap and another ranking of the magnetic orders.", "The moments on neptunium are the spins alone, without the orbital moment, which opposes the spin and is usually as large or larger. The real moments on neptunium, and their order, may be quite different, or they may vanish.", "r²SCAN puts the filled 5f levels of neptunium too high and the empty ones too low, so the real gap may be much wider than r²SCAN's, as it was by 1.5 to 2 eV in our tests of three dioxides."], "caution": "Some of these results are doubtful; see the notes after them.", "values": {"magnetic_order": "ferromagnetic", "kind_of_order_is_decided_in_this_method": false, "net_moment_μB_per_formula_unit": 3.0, "magnetisation_T": 0.11, "site_moments_μB": {"Np": 2.9}, "with_spin_orbit": {"sizes_of_spin_moments_μB": {"Np": 2.75}, "net_spin_moment_μB_per_formula_unit": 2.87}, "without_it_on_the_same_k_points": {"sizes_of_spin_moments_μB": {"Np": 2.9}, "net_spin_moment_μB_per_formula_unit": 3.0}, "list_of_orders": [{"order": "parallel spins", "energy_meV_per_magnetic_atom": 0}, {"order": "spins opposed in 1/4 of the Np–Np pairs at 7.23 Å", "energy_meV_per_magnetic_atom": 0.2}, {"order": "spins opposed in half of the Np–Np pairs at 7.23 Å", "energy_meV_per_magnetic_atom": 0.4}, {"order": "spins opposed in 3/4 of the Np–Np pairs at 7.23 Å", "energy_meV_per_magnetic_atom": 0.5}]}, "structure": {"cell": {"a": 7.232, "c": 7.238}, "sites": [["Hg", "1a", 0, 0, 0], ["Np", "1d", "1/3", "2/3", 0.5], ["Sn", "1f", "2/3", "1/3", 0.5], ["Cl", "6l", 0.0214, 0.3848, 0.2942]], "relaxed_in": "r²SCAN+rVV10", "starting_structure": "a calculated one from the Alexandria database"}, "ground_state": {"method": "r²SCAN+rVV10", "program": "dft", "energy_above_hull_meV_per_atom": 173}, "notes_on_the_results": {"notes": ["By their coarse meshes of k-points, the list's energies can be several meV off.", "The crystal's relaxation moved far from the starting structure.", "The crystal's strongest bonds, judged by their lengths, formed layers before its relaxation, and now form a three-dimensional network.", "The magnetic order is undecided, since the lowest states are too close to rank with confidence. One of them has opposed spins and no net moment, and the values are for another. The spins lie 7.2 Å or more apart and hardly couple, so they would be paramagnetic at all but the lowest temperatures.", "This is the lowest state found from nine collinear starts. The list's distances and energies, per Np, are from rougher runs with fewer k-points, on the structure relaxed from parallel spins. With the full k-points, and relaxed only where that promised a gain, the best other state lies 0.1 meV per Np higher. The gap depends on the order: in r²SCAN+rVV10 and on the same k-points, another state, with opposed spins and no net moment, has a gap that is 0.09 eV wider. The list leaves out the state without moments, which lies at +2520."]}}